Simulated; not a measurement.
{"formula": "BaCuSeF", "space_group": "P4/nmm", "property": "point defect", "of": {"defect": "Br on Se's site"}, "method": {"name": "HSE06 supercell at one k-point, with the atoms held where r²SCAN left them after a search in PBEsol, and corrected for its size", "program": "VASP 6.6.1, with our DFT code for the band gap and the permittivities, and pydefect 0.10.1 for the correction", "known_error": "Twenty donors' levels were 0.13 eV from measured ones on average, but the eight deeper than 0.1 eV were 0.3 off and the worst 1.2."}, "notes": ["Charges from +1 to −1 were calculated, in a supercell of 64 atoms whose images lie 11.9 Å apart. There, at one mean-value k-point, away from Γ, VASP relaxed nine defect structures with PBEsol, and then, with r²SCAN, the best at each charge that the defect held. A relaxation stops, often at its first step in the second functional, once it is predicted to gain under 4 meV more in the first or 8 meV in the second, and that gain is counted. One that runs out of steps may have up to 50 meV left. The size correction (after Kumagai and Oba) uses a static permittivity of 12.3 to 13.3 by axis.", "Only the nearest neighbours are listed, so longer bonds may be left out.", "The remaining notes are on the crystal's structure and ground state.", "r²SCAN puts Cu's and Ag's filled d levels too high, so such a compound's gap is typically 0.6 to 1.1 eV too narrow, and can close."], "caution": "Some of these results are doubtful; see the notes after them.", "values": {"host_band_gap_eV": 2.55, "stable_charges": [1, -1], "transition_levels": [{"charges": "+1/-1", "above_valence_band_eV": 2.1, "below_conduction_band_eV": 0.45}]}, "structure": {"origin_choice": 2, "cell": {"a": 4.221, "c": 9.17}, "sites": [["Ba", "2c", 0.25, 0.25, 0.3288], ["Cu", "2a", 0.75, 0.25, 0], ["Se", "2c", 0.25, 0.25, 0.8483], ["F", "2b", 0.75, 0.25, 0.5]], "relaxed_in": "r²SCAN", "starting_structure": "a calculated one from the Materials Project"}, "ground_state": {"method": "r²SCAN", "program": "our DFT code", "energy_above_hull_meV_per_atom": 0, "magnetic_order": "none"}, "notes_on_the_results": {"notes": ["VASP then ran HSE06 on three of the defect's structures and on the perfect cell, with the atoms held. Those are the states that were stable in r²SCAN or might become so, and the hybrid hasn't tested any other charge. The valence-band top is the perfect cell's highest level, moved by r²SCAN's step from its k-point to the true top, and the gap of 2.5 eV is HSE06's by our DFT code.", "As the Fermi level rises through the gap, the defect's charge goes from +1 to −1. (+1/−1) lies 2.10 eV above the valence-band top and 0.45 eV below the conduction-band bottom. It takes more than one electron at once (negative U), and there the charge 0 lies 0.41 eV higher by a hydrogen-like estimate.", "Counting from the valence-band top, the study from r²SCAN's energies, in the same gap, has (+1/−1) at 2.01 eV.", "At a charge of +1, it has 4 Cu at 3.08 to 3.13 Å, 4 Ba at 3.38 Å and 4 F at 3.71 Å, where Se had 4 Cu at 2.53 Å, 4 Ba at 3.40 Å and 4 F at 3.83 Å. At a charge of −1, it has 4 F at 3.05 to 3.08 Å, 5 Ba at 3.09 to 3.47 Å and 4 Cu at 3.11 to 3.36 Å, where Se had 4 Cu at 2.53 Å and 4 Ba at 3.40 Å, and lies 1.2 Å off the site, and 2 Cu atoms have moved 0.9 to 1.0 Å off their sites.", "HSE06 often makes so wide a gap too narrow, by a few tenths of an eV or, in the widest, by over 2 eV, so levels may lie further from one edge or both than is given, and one just inside the true gap may be missed."]}, "run_times": {"this_property": ["Our DFT code, r²SCAN single point (8 atoms, 64 k-points): 8 s on 4 vCPUs (AMD EPYC).", "Our DFT code, HSE06 single point (8 atoms, 64 k-points): 27 s on 16 vCPUs (AMD EPYC).", "Our DFT code, r²SCAN single point with band energies (8 atoms, 128 k-points, bands at 4 k-points): 11 s on 4 vCPUs (AMD EPYC).", "Our DFT code, r²SCAN DFPT Γ-point phonons, permittivity and Born charges with their ground state (8 atoms, 100 k-points, further k-points of its own for the field's response): 45 s on 16 vCPUs (AMD EPYC).", "pydefect, finite-size charge corrections, 10 runs: 2 to 4 s each on 4 vCPUs, summing to 24 s.", "Its runs, timed or not, include those on the perfect crystal, and the semilocal search for the defect's structures."]}}